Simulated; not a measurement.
{"formula": "Zn", "space_group": "P6_3/mmc", "property": "sound speeds, the Debye temperature, and rough estimates of the thermal conductivity", "method": {"name": "Christoffel's equation for sound, starting from the crystal as relaxed in OFR2", "program": "VASP 6.6.1", "run_in": "OFR2", "by_quantity": ["Debye temperature, longitudinal speed of sound, transverse speed of sound: OFR2, from the elastic constants"], "in_general": "The elastic constants, from strained cells in the ground state's own method, give the speeds and the Debye temperature. Cahill's model gives the conductivity of a glass, and Slack's formula a rough one for the crystal, with no scattering calculated and the anharmonicity guessed from Poisson's ratio. In our test on 51 measured crystals, with r²SCAN's elastic constants, Slack's was typically off by a factor of 2.6, either way. The ground state's own program gives the stresses. Our own scripts fit the elastic constants to them, and apply the published formulas."}, "structure": {"cell": {"a": 2.579, "c": 4.935}, "sites": [["Zn", "2c", "1/3", "2/3", 0.25]], "relaxed_in": "OFR2", "starting_structure": "a measured one from the Crystallography Open Database"}, "values": {"longitudinal_sound_speed_of_a_polycrystal_in_km/s": 4.22, "shear_sound_speed_of_a_polycrystal_in_km/s": 2.36, "Debye_mean_of_the_sound_speeds_in_km/s": 2.5, "highest_sound_speed_in_any_direction_in_km/s": 5.32, "lowest_sound_speed_in_any_direction_in_km/s": 1.74, "acoustic_impedance_of_a_polycrystal_in_MRayl": 32.2, "Debye_temperature_from_the_elastic_constants_in_K": 308, "least_lattice_thermal_conductivity_at_300_K_by_Cahill's_model_in_W/(m_K)": 0.79, "lattice_thermal_conductivity_at_300_K_by_Slack's_formula_in_W/(m_K)": null}, "notes_on_the_results": {"notes": ["Sound, from the elastic constants by VASP's OFR2: in a polycrystal 4.22 km/s lengthwise and 2.36 in shear, from a bulk modulus of 78.9 GPa, a shear modulus of 42.7 GPa and a density of 7.64 g/cm³. Its acoustic impedance is 32.2 MRayl.", "The three waves' speeds in km/s are 5.32, 3.19 and 2.18 along a; 2.84, 2.18 and 2.18 along c. Over all directions they range from 1.74 to 5.32.", "Debye temperature: 308 K, from a mean speed of 2.50 km/s, which is over the single crystal's directions and weights the slowest waves most.", "Cahill's model gives 0.79 W/(m K) at 300 K for the conductivity that its lattice would have as a glass, which is roughly the least that it could have.", "In OFR2 it is a metal, whose electrons carry and scatter heat, so Slack's estimate is left out."]}, "run_times": {"this_calculation": ["The learned potential PET-OMat, finite-difference Hessian to precondition DFT's relaxation, 4 runs (2 atoms): 1 to 8 s each on 4 vCPUs (Intel Xeon), summing to 18 s.", "VASP, OFR2 relaxation in a fixed cell for the elastic constants, 2 runs (2 atoms, 17,408 k-points, 1 step): 94 s to 2.1 min each on 16 vCPUs (AMD EPYC).", "VASP, OFR2 relaxation in a fixed cell for the elastic constants, 2 runs (2 atoms, 17,408 k-points, 2 steps): 6.3 to 6.4 min each on 32 vCPUs (AMD EPYC).", "Together these used 7.8 vCPU-hours."]}}